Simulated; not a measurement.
{"formula": "Rb4Ce3PuS8", "space_group": "R-3m", "property": "magnetic ground state among collinear orders", "method": {"name": "r²SCAN+rVV10", "program": "dft", "known_error": "On compounds of Ce, Yb and the actinides in our tests, it told rightly whether a magnet has a net moment or is an antiferromagnet in 29 of 41, and gave moments to 30 of 43 that have no magnetic order."}, "notes": ["The moments are spins alone, and a site's is that within a sphere whose radius is about 0.4 of its atom's shortest bond.", "A label such as S2 counts that element's sites, in the structure's order.", "The values with spin–orbit coupling rest on a further run, with no atom moved and the spins started along c. All the others leave it out. A small change in Ce's spin doesn't show that the coupling matters little.", "r²SCAN leaves the 4f electron of trivalent Ce at the Fermi level, which can make an insulator a metal. A partly filled 4f shell has several states in r²SCAN, and a calculation can end in one that is up to 0.1 eV per atom above the lowest.", "A partly filled 5f shell has several states in r²SCAN, and a calculation can end in one that is up to 0.1 eV per atom above the lowest, with another gap and another ranking of the magnetic orders.", "The moments on plutonium are the spins alone, without the orbital moment, which opposes the spin and is usually as large or larger. The real moments on plutonium, and their order, may be quite different, or they may vanish. With five 5f electrons plutonium's real moment is about 1 μB at most, and with six it is zero, so a larger spin here doesn't mean a larger real moment.", "r²SCAN puts the filled 5f levels of plutonium too high and the empty ones too low, so the real gap may be much wider than r²SCAN's.", "The moment on Ce is the spin alone, without the orbital moment, which opposes the spin and is usually larger."], "caution": "Some of these results are doubtful; see the notes after them.", "values": {"magnetic_order": "ferromagnetic", "kind_of_order_is_decided_in_this_method": false, "net_moment_μB_per_formula_unit": 8.0, "magnetisation_T": 0.2, "site_moments_μB": {"Ce": 1.0, "Pu": 4.75, "S2": -0.04}, "with_spin_orbit": {"sizes_of_spin_moments_μB": {"Ce": 0.98, "Pu": 4.57}, "net_spin_moment_μB_per_formula_unit": 7.82}, "without_it_on_the_same_k_points": {"sizes_of_spin_moments_μB": {"Ce": 1.0, "Pu": 4.75}, "net_spin_moment_μB_per_formula_unit": 8.0}, "list_of_orders_from_another_structure_or_filling": [{"order": "spins opposed in none of the Ce–Ce pairs at 4.22 Å, all at 7.97 Å and none of the Ce–Pu pairs at 4.22 Å", "energy_meV_per_magnetic_atom": -0.2}, {"order": "parallel spins", "energy_meV_per_magnetic_atom": 0}, {"order": "spins opposed in 2/3 of the Ce–Ce pairs at 4.22 Å, all at 7.97 Å and 1/3 of the Ce–Pu pairs at 4.22 Å", "energy_meV_per_magnetic_atom": 1.7}, {"order": "Ce opposed to Pu (spins opposed in none of the Ce–Ce pairs at 4.22 Å, none at 7.97 Å and all of the Ce–Pu pairs at 4.22 Å)", "energy_meV_per_magnetic_atom": 3.7}]}, "structure": {"cell": {"a": 8.447, "c": 22.766}, "sites": [["Rb", "3a", 0, 0, 0], ["Rb", "9e", 0.5, 0, 0], ["Ce", "9d", 0.5, 0, 0.5], ["Pu", "3b", 0, 0, 0.5], ["S", "6c", 0, 0, 0.2333], ["S", "18h", 0.1646, 0.8354, 0.5659]], "relaxed_in": "r²SCAN+rVV10", "starting_structure": "a calculated one from the Alexandria database"}, "ground_state": {"method": "r²SCAN+rVV10", "program": "dft", "energy_above_hull_meV_per_atom": 0}, "notes_on_the_results": {"notes": ["By their coarse meshes of k-points, the list's energies can be several meV off.", "The runs in the list of orders had another structure, spin state or filling of the orbitals than the ground state, so their energies don't measure the coupling of its spins.", "The magnetic order is undecided, since the lowest states are too close to rank with confidence. One of them has opposed spins and no net moment, and the values are for another.", "No state is clearly lower than this one, of those found from 15 collinear starts. The list's distances and energies, per Ce or Pu atom, are from rougher runs with fewer k-points, on one structure close to the final one. With the two compared states relaxed and with the full k-points, the best other state lies 0.1 meV per Ce or Pu atom lower. That is so slight that parallel spins are shown by convention. The list leaves out further states, from +2.3 up.", "Parallel spins gain 56 meV per Ce or Pu atom on leaving the crystal's symmetry, under which the electrons share a degenerate level's orbitals equally. That comes from filling some of those orbitals rather than others, together with the distortion, and mostly from the filling if the atoms hardly move.", "Spin–orbit coupling, which the search of orders leaves out, splits an f shell's levels by itself, so the real crystal may gain nothing by distorting.", "A distortion to a lower symmetry strains the crystal by up to 0.2%, which is averaged out in the structure that is given."]}}